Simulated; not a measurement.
{"formula": "Hf4AlC2P", "space_group": "P-6m2", "property": "plasma frequency and Fermi velocity", "method": {"name": "r²SCAN", "program": "The DFT code and BoltzTraP2 26.3.1", "known_error": "In our tests on 28 metals, its plasma frequencies missed the measured ones by 13% in the median and were mostly too high, most of all in the magnets Fe and FeSn, at 1.7 and 2.6 times the measured."}, "notes": ["BoltzTraP2 interpolated the bands from 132 irreducible k-points. The sums over the Fermi surface are at 300 K, without spin–orbit coupling. The plasma frequency is Drude's, unscreened. All electrons are taken to have one mean free path λ, which isn't calculated. Correlations that make electrons heavier are left out."], "values": {"plasma_frequency_eV": 3.96, "rms_fermi_velocity_1e5_m_per_s": 5.09, "resistivity_times_mean_free_path_1e-16_ohm_m2": 16.5, "lowest_plasma_frequency_eV": 1.61, "highest_plasma_frequency_eV": 4.71, "resistivity_times_mean_free_path_along_best_axis_1e-16_ohm_m2": 11.7, "resistivity_times_mean_free_path_along_worst_axis_1e-16_ohm_m2": 92.2}, "structure": {"cell": {"a": 3.344, "c": 13.117}, "sites": [["Hf", "2g", 0, 0, 0.3649], ["Hf", "2h", "1/3", "2/3", 0.1738], ["Al", "1a", 0, 0, 0], ["C", "2i", "2/3", "1/3", 0.2681], ["P", "1d", "1/3", "2/3", 0.5]], "relaxed_in": "r²SCAN", "starting_structure": "a calculated one from the Open Quantum Materials Database"}, "ground_state": {"method": "r²SCAN", "program": "dft", "energy_above_hull_meV_per_atom": 62, "magnetic_order": "none"}, "notes_on_the_results": {"notes": ["The plasma frequency is 4.71 eV in the ab plane and 1.61 along c, with a root mean square of 3.96. On their own k-mesh, these sums have 0.37 states per eV and atom at the Fermi level.", "The resistivity times λ is 11.7 × 10⁻¹⁶ Ω m² in the ab plane and 92.2 along c, with a harmonic mean of 16.5."]}, "run_times": {"this_property": ["r²SCAN single point with band energies, 2 runs (8 atoms, 432 k-points): 20 s (bands at 72 k-points) and 25 s (bands at 132 k-points) on 4 vCPUs (AMD EPYC).", "r²SCAN single point with band energies (8 atoms, 432 k-points, bands at 320 k-points): 17 s on 16 vCPUs (AMD EPYC).", "BoltzTraP2, band interpolation and Boltzmann transport, 2 runs (8 atoms, 5 bands): 3 s (72 irreducible k-points) and 3 s (132 irreducible k-points) on 4 vCPUs (AMD EPYC).", "Together these used 7.9 vCPU-minutes."]}}